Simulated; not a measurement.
{"series": "Loss of Cl from AlClₙ as a radical, in the gas", "what_changes": "the number of ligands, n", "about": "These values are gathered from the members' own records, and the series may have further members that aren't given here. A pair of members is compared in the methods that have both. The methods disagree on it if two put it in opposite orders, each by more than any stated margin, and it's otherwise too close to tell if one is within that margin. Signs are counted likewise. A percentage is null where the mean size is within the margin. Agreement between methods doesn't show that they're right.", "quantities": [{"quantity": "the reaction's enthalpy at 298 K, in kJ/mol", "methods_and_checks": ["Single points, in Gaussian bases, on PBE0-D3(BJ) structures, with shared vibrational and spin–orbit terms. CCSD(T) is in a triple-zeta basis, with MP2's correction to quadruple zeta. A member may never have been made. The check that follows covers only the members that are marked as within it. On 36 measured main-group bond enthalpies (nearly all to H, halogens or alkyls, and none of them to Ga or In), ωB97M-V is off by a mean of 10 kJ/mol (3.1%), and passes the marks that were set beforehand."], "members": [{"member": "AlCl3", "ωB97M-V": 487.8, "PBE0-D3(BJ)": 468.3, "r²SCAN-D4": 473.1, "ωB97M(2)": 479.1, "CCSD(T)": 479.2}, {"member": "AlCl2", "ωB97M-V": 278.8, "PBE0-D3(BJ)": 304.7, "r²SCAN-D4": 326.2, "ωB97M(2)": 283.4, "CCSD(T)": 285.0}, {"member": "AlCl", "ωB97M-V": 516.8, "PBE0-D3(BJ)": 497.5, "r²SCAN-D4": 501.5, "ωB97M(2)": 508.2, "CCSD(T)": 496.8}], "agreement": {"margin": 4.0, "all methods": {"on_each_member's_sign": {"agree": 3, "disagree": 0}, "on_each_pair's_order": {"agree": 3, "disagree": 0}}, "PBE0-D3(BJ) against ωB97M-V": {"on_each_member's_sign": {"agree": 3, "disagree": 0}, "on_each_pair's_order": {"agree": 3, "disagree": 0}, "mean_difference": -4.3, "mean_absolute_difference_as_percent_of_the_mean_size": 5.0, "mean_absolute_difference_in_changes_between_members_as_percent_of_their_mean_size": 19.1}, "r²SCAN-D4 against ωB97M-V": {"on_each_member's_sign": {"agree": 3, "disagree": 0}, "on_each_pair's_order": {"agree": 3, "disagree": 0}, "mean_difference": 5.8, "mean_absolute_difference_as_percent_of_the_mean_size": 6.0, "mean_absolute_difference_in_changes_between_members_as_percent_of_their_mean_size": 26.3}, "ωB97M(2) against ωB97M-V": {"on_each_member's_sign": {"agree": 3, "disagree": 0}, "on_each_pair's_order": {"agree": 3, "disagree": 0}, "mean_difference": -4.23, "mean_absolute_difference_as_percent_of_the_mean_size": 1.7, "mean_absolute_difference_in_changes_between_members_as_percent_of_their_mean_size": 5.6}, "CCSD(T) against ωB97M-V": {"on_each_member's_sign": {"agree": 3, "disagree": 0}, "on_each_pair's_order": {"agree": 3, "disagree": 0}, "mean_difference": -7.47, "mean_absolute_difference_as_percent_of_the_mean_size": 2.7, "mean_absolute_difference_in_changes_between_members_as_percent_of_their_mean_size": 11.0}}}, {"quantity": "the length of the bond that breaks, in Å", "methods_and_checks": ["Relaxed in PBE0-D3(BJ), in the DFT code. On 33 measured gas-phase bond lengths, PBE0-D3(BJ) is off by a mean of 0.009 Å (0.5%), and passes the marks that were set beforehand."], "members": [{"member": "AlCl3", "PBE0-D3(BJ)": 2.068}, {"member": "AlCl2", "PBE0-D3(BJ)": 2.101}, {"member": "AlCl", "PBE0-D3(BJ)": 2.147}]}]}